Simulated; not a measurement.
{"formula": "Sr2MgZn3In4", "space_group": "P-4m2", "property": "relaxed structure and formation energy", "method": {"name": "r²SCAN", "program": "dft", "known_error": "On alloys and other crystals with few anions or none in our tests, it missed measured formation enthalpies by 0.05 eV per atom and volumes by 1.5% on average. Its competing phases and elements may have used any of our builds. Put on one zero, their energies agreed within 0.13 meV per atom in nine of ten, but about one magnetic run in fifty ended in another state."}, "notes": ["A learned potential took the relaxation's first steps, and DFT finished it. No distortion of lower symmetry was looked for, except any that an order of spins or orbitals brings, so the crystal may be unstable against one.", "The hull is built from a list of measured and predicted phases of these elements, in the same method. Most of those were relaxed by a learned potential and then loosely by DFT, which in a few left the potential's cell as it was.", "The states at the Fermi level are averaged over about 0.1 eV.", "A label such as Zn1 counts that element's sites, in the structure's order.", "Our list of phases has no other structure of this formula, so none was compared."], "values": {"formation_energy_eV_per_atom": -0.37, "energy_above_hull_meV_per_atom": 63, "cohesive_energy_eV_per_atom": 2.3, "band_gap_eV": 0.0, "states_at_fermi_level_per_eV_per_atom": 0.4, "unenhanced_sommerfeld_coefficient_mJ_per_K2_per_mol_of_atoms": 0.94, "density_g_per_cm3": 5.76, "volume_Å3_per_atom": 24.65, "magnetic_order": "none", "dimensions_of_bonding": 3, "is_polar": false, "nearest_neighbours_Å": {"Zn–In": 2.66, "Mg–In": 2.82, "Sr–Zn": 3.45}, "neighbours": {"Sr": "6 Zn (4 at 3.45 and 2 at 3.80 Å), 8 In (4 at 3.49 and 4 at 3.71 Å) and 2 Mg at 3.80 Å", "Mg": "4 In at 2.82 Å, 4 Zn at 3.21 Å and 4 Sr at 3.80 Å [distorted cuboctahedron]", "Zn1": "4 In at 2.82 Å, 4 Mg at 3.21 Å and 4 Sr at 3.80 Å [distorted cuboctahedron]", "Zn2": "5 In (1 at 2.66 and 4 at 2.81 Å) and 4 Sr at 3.45 Å", "In1 and In2": "4 Zn at 2.81 Å, 4 In at 3.21 Å and 4 Sr at 3.71 Å [distorted cuboctahedron]", "In3": "3 Zn (1 at 2.66 and 2 at 2.82 Å), 2 Mg at 2.82 Å and 4 Sr at 3.49 Å"}, "lowest_mixture_of_other_formulas": [{"formula": "SrIn2", "space_group": "P6_3/mmc", "share_of_atoms": 0.539, "formation_energy_eV_per_atom": -0.621, "structure_is_from": "the Materials Project"}, {"formula": "MgZn2", "space_group": "P6_3/mmc", "share_of_atoms": 0.3, "formation_energy_eV_per_atom": -0.165, "structure_is_from": "the Materials Project"}, {"formula": "Sr4Zn51", "space_group": "R-3", "share_of_atoms": 0.093, "formation_energy_eV_per_atom": -0.219, "structure_is_from": "the Materials Project"}, {"formula": "SrZnIn3", "space_group": "I4mm", "share_of_atoms": 0.068, "formation_energy_eV_per_atom": -0.421, "structure_is_from": "the Materials Project"}], "energy_above_that_mixture_meV_per_atom": 63}, "structure": {"cell": {"a": 4.533, "c": 11.993}, "sites": [["Sr", "2g", 0, 0.5, 0.2548], ["Mg", "1a", 0, 0, 0], ["Zn", "1b", 0.5, 0.5, 0], ["Zn", "2g", 0, 0.5, 0.638], ["In", "1c", 0.5, 0.5, 0.5], ["In", "1d", 0, 0, 0.5], ["In", "2g", 0, 0.5, 0.8595]], "relaxed_in": "r²SCAN", "before_relaxation": {"source": "a calculated one from the Alexandria database", "space_group": "P-4m2", "cell": {"a": 4.568, "c": 12.163}, "sites": [["Sr", "2g", 0, 0.5, 0.2557], ["Mg", "1a", 0, 0, 0], ["Zn", "1b", 0.5, 0.5, 0], ["Zn", "2g", 0, 0.5, 0.6392], ["In", "1c", 0.5, 0.5, 0.5], ["In", "1d", 0, 0, 0.5], ["In", "2g", 0, 0.5, 0.8595]]}}, "notes_on_the_results": {"notes": ["The formation energy is relative to fcc Sr (ferromagnetic in r²SCAN, unlike the real metal; the moments lower that metal by about 8 meV per Sr atom), hcp Mg, hcp Zn and tetragonal In.", "No lower state came from starting with parallel spins."]}, "run_times": {"relaxation_and_ground_state": ["The learned potential PET-MAD, first guess at the structure, which DFT may not use (10 atoms): 11 s on 4 vCPUs (Intel Xeon).", "r²SCAN single point, 5 runs (10 atoms): from 9 s to 20 s (both of those: 128 k-points, spin-polarised, light settings) on 4 vCPUs (AMD EPYC), summing to 68 s.", "r²SCAN relaxation (10 atoms, 144 k-points, 4 steps): 28 s on 4 vCPUs (AMD EPYC).", "r²SCAN single point with band energies (10 atoms, 196 k-points, bands at 93 k-points): 15 s on 16 vCPUs (AMD EPYC).", "Together these used 11 vCPU-minutes."]}}